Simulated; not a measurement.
{"formula": "PdPtAu2", "space_group": "R3m", "property": "optical response and colour of a metal", "method": {"name": "r²SCAN", "program": "dft", "known_error": "In our tests on 21 metals, its reflectance near 633 nm missed the measured one by 4 percentage points in the median, but by 19 to 28 in copper, TiN and AuAl₂, and in an earlier test by 38 in VN."}, "notes": ["The spectrum is that of independent particles, without local fields or spin–orbit coupling. The free electrons' damping isn't calculated, but taken as 0.1 eV. The transitions between bands are smeared by 0.1 eV, and their lifetimes, which would smooth peaks and dips, are left out.", "A reflectance is a flat surface's at normal incidence, and the colour is that of its mirror reflection in daylight. They and ε are means over polarisations. The film is free-standing and has that mean ε, and the sunlight is AM1.5G. The sphere is far smaller than the wavelength, and a value for a range is a mean over photon energy.", "r²SCAN puts the filled d bands of Au too high, so any transitions from them begin too low, in a true metal by some tenths of an eV.", "The lowest plasmon is taken as the first energy at which ε₁ rises through zero with an ε₂ under 2, or under 5 if that zero is sharp. The strongest peak of energy loss can lie far higher. Over 8 eV ε₁ often grazes zero, so the plasmon can be many eV wide, and another zero could have counted. Its energy hasn't been tested against measurement."], "structure": {"cell": {"a": 2.822, "c": 28.309}, "sites": [["Pd", "3a", 0, 0, 0], ["Pt", "3a", 0, 0, 0.1672], ["Au", "3a", 0, 0, 0.4156], ["Au", "3a", 0, 0, 0.585]], "relaxed_in": "r²SCAN", "starting_structure": "a calculated one from the Alexandria database"}, "values": {"unscreened_plasma_energy_of_free_electrons_eV": 6.28, "least_unscreened_plasma_energy_over_polarisations_eV": 5.52, "polarisation_of_plasmon_and_onset": "across c", "lowest_plasmon_eV": 22.68, "interband_onset_eV": null, "reflectance_percent": {"450 nm": 59, "550 nm": 65, "633 nm": 65, "650 nm": 65}, "permittivity_at_633_nm": {"ε1": -10, "ε2": 21}, "interband_ε2": {"0.5 eV": 54, "0.75 eV": 43, "1 eV": 34, "1.25 eV": 29, "1.5 eV": 24, "2 eV": 20, "3 eV": 9.3, "5 eV": 5.0}, "plasmonic_quality_−ε1/ε2_at_633_nm": 0.49, "colour_CIELAB": {"L*": 84, "a*": -1, "b*": 4, "C*": 5}, "sunlight_absorbed_by_an_opaque_piece_percent": 31, "daylight_through_a_10_nm_film_percent": 23, "width_of_hyperbolic_range_eV": 0.0, "absorption_of_a_small_sphere_in_water_um2_per_um3": {"400 to 700 nm": 19, "700 to 1350 nm": 4.2}, "mean_interband_ε2_from_800_to_2500_nm": 36}, "ground_state": {"method": "r²SCAN", "program": "dft", "energy_above_hull_meV_per_atom": 66, "magnetic_order": "none"}, "notes_on_the_results": {"notes": ["The free electrons' plasma energy is 6.28 eV (6.6 across c and 5.5 along c). The plasmon is given for light polarised across c, where the crystal conducts best. That polarisation's ε₁ first rises through zero at 5.53 eV, but with an ε₂ of 4.6 that is too damped to count as a plasmon. With such a loss a zero counts only if its width is under a fifth of its energy, and this one's width is more than that energy. The lowest zero that is sharp, or has little loss, is the plasmon at 22.68 eV.", "For light polarised across c, the ε₂ of the transitions between bands is already over 1 at 0.3 eV, the lowest energy that is looked at, so no onset is given. A clear window, in which it stays under 1 just above the plasmon, is looked for only where the plasmon lies under 5 eV.", "At 633 nm, depending on the polarisation, it reflects 64% across c and 68% along c, a contrast of 4 points.", "The absorption of a small sphere of it in water has no strong, clear peak between 0.5 and 5 eV, but rises to 82 μm² per μm³ by 5 eV. The sphere's plasmon needs ε₁ near −3.5 and a small ε₂.", "From 5.37 eV to 5.52 eV, ε₁ is negative for one polarisation and positive for another. But to count as hyperbolic it has to be larger in size than ε₂ in both, and no such range is 0.05 eV wide. Within that stretch it comes nearest at 5.45 eV, where ε is −0.14 + 4.6i across c and 0.13 + 4.4i along c."]}, "run_times": {"this_property": ["r²SCAN single point with independent-particle optics (4 atoms, 1,024 k-points, 71 bands, k·p interpolation between the k-points): 1.9 min on 4 vCPUs (Intel Xeon)."]}}